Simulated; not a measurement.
{"formula": "Fe2AlB2", "space_group": "Cmmm", "property": "relaxed structure and formation energy", "method": {"name": "r²SCAN", "program": "dft", "known_error": "On magnetic metals in our tests, it missed measured formation enthalpies by 0.08 eV per atom and volumes by 2% on average."}, "notes": ["The hull is built from a list of measured and predicted phases of these elements, in the same method. Most of those were relaxed by a learned potential and then loosely by DFT, which in a few left the potential's cell as it was.", "In our tests the cohesive energies of 22 transition metals missed by 0.4 eV per atom on average, and a compound carries its elements' errors in proportion.", "The states at the Fermi level are averaged over about 0.1 eV.", "The formation energy is relative to ferromagnetic bcc Fe, fcc Al and α-rhombohedral B.", "Our list of phases has no other structure of this formula, so none was compared.", "r²SCAN puts the magnetic metals Cr, Fe and Co too low in energy beside many of their compounds, so one that has been made can seem unstable, most of all where that element is among its competing phases. In our tests, the formation energies of CoSb, Co₂P, Zr₂Co, HfCo₂, FeGe, FeSi and Cr₃Si lay about 0.1 to 0.2 eV per atom above measured ones, but those of Pt's alloys with Cr or Fe (CrPt₃, FePt, FePt₃ and Fe₃Pt) lay about as far below.", "r²SCAN can give a metal moments that are too large, or that the real one lacks, and can choose the wrong order."], "values": {"formation_energy_eV_per_atom": -0.314, "energy_above_hull_meV_per_atom": 0, "cohesive_energy_eV_per_atom": 5.37, "band_gap_eV": 0.0, "states_at_fermi_level_per_eV_per_atom": 0.13, "unenhanced_sommerfeld_coefficient_mJ_per_K2_per_mol_of_atoms": 0.31, "density_g_per_cm3": 5.88, "volume_Å3_per_atom": 9.06, "magnetic_order": "ferromagnetic", "kind_of_order_is_decided_in_this_method": true, "net_moment_μB_per_formula_unit": 2.99, "dimensions_of_bonding": 3, "is_polar": false, "nearest_neighbours_Å": {"B–B": 1.74, "Fe–B": 2.13, "Al–B": 2.25}, "neighbours": {"Fe": "6 B (4 at 2.13 and 2 at 2.15 Å), 4 Al at 2.59 Å and 6 Fe (2 at 2.67, 2 at 2.86 and 2 at 2.89 Å)", "Al": "2 B at 2.25 Å (180° apart), 8 Fe at 2.59 Å and 4 Al (2 at 2.86 and 2 at 2.89 Å)", "B": "2 B at 1.74 Å (112° apart), 6 Fe (4 at 2.13 and 2 at 2.15 Å) and 1 Al at 2.25 Å"}, "lowest_mixture_of_other_formulas": [{"formula": "Fe3Al2B2", "space_group": "P2/m", "share_of_atoms": 0.664, "formation_energy_eV_per_atom": -0.291, "structure_is_from": "OQMD"}, {"formula": "FeB", "space_group": "Cmcm", "share_of_atoms": 0.231, "formation_energy_eV_per_atom": -0.265, "structure_is_from": "the Materials Project"}, {"formula": "Al3B28", "space_group": "P1", "share_of_atoms": 0.105, "formation_energy_eV_per_atom": -0.039, "structure_is_by_analogy": true}], "energy_above_that_mixture_meV_per_atom": -55}, "measured": ["Measured at an unlisted temperature: a = 2.923 Å, b = 11.046 Å and c = 2.875 Å (Izvestiya Akademii Nauk SSSR, Neorganicheskie Materialy 5, 384, 1969; COD 1530233). The relaxed volume is 2.5% smaller. In the measured cell, the relaxed fractional coordinates put every atom within 0.16 Å of its measured place.", "The measured magnetic order is ferromagnetic, at 20 K, by neutron diffraction, on a powder (Cedervall et al., arXiv:1601.01953, 2016).", "The measured net moment is 2.4 μB per formula unit, at 2 K, by magnetometry, on a single crystal (Lamichhane et al., arXiv:1805.06373, 2018).", "The measured ordered moment of its Fe atoms is 1.3 μB, at 8 K, by neutron diffraction, on a powder (Potashnikov et al., arXiv:2007.07647, 2020).", "The measured Curie temperature is 280 K, from an Arrott plot, on a polycrystal (Sharma et al., arXiv:2008.00057, 2020).", "The measured bulk modulus is 162.4 GPa, at 298 K, by mechanical resonance, on a polycrystal (Bai et al., Journal of the American Ceramic Society, 2020).", "The measured isotropic shear modulus is 107.7 GPa, at 298 K, by mechanical resonance, on a polycrystal (Bai et al., Journal of the American Ceramic Society, 2020). In a magnet, the spins and their domains can soften a measured modulus.", "The measured isotropic Young's modulus is 264.5 GPa, at 298 K, by mechanical resonance, on a polycrystal (Bai et al., Journal of the American Ceramic Society, 2020). In a magnet, the spins and their domains can soften a measured modulus.", "The measured isotropic Poisson's ratio is about 0.23, at 298 K, by mechanical resonance, on a polycrystal (Bai et al., Journal of the American Ceramic Society, 2020).", "The measured hardness is 9.5 GPa, a Vickers hardness, under 1.96 N, by micro-indentation, on a polycrystal (Kádas et al., arXiv:1611.07190, 2016).", "The measured standard entropy is 18.58 J/(K·mol of atoms), from the measured heat capacity (Bai et al., Journal of the American Ceramic Society, 2020).", "The measured hyperfine field of its Fe atoms is 8.87 T, by Mössbauer spectroscopy (quoted by Cedervall et al., arXiv:1601.01953, 2016).", "A real order can be non-collinear, or repeat over a longer distance than any of the few arrangements that are calculated.", "A measured moment includes the orbital part, which a calculation without spin–orbit coupling leaves out.", "An ordered moment that is measured by neutrons includes the orbital part, and in an antiferromagnet is lowered by zero-point fluctuations of the spins, while a calculated one is the spin within a sphere.", "Measured: band gap 0 eV (metallic, no gap).", "Measured: net moment 0.48 μB/atom (at 2 K, by magnetometry, on a single crystal).", "Measured: saturation moment per atom 0.5 μB (orthorhombic AlFe2B2 type, powder, SQUID magnetometry).", "Measured: volume 9.28 Å³/atom (diffraction)."], "structure": {"cell": {"a": 2.89, "b": 10.94, "c": 2.864}, "sites": [["Fe", "4i", 0, 0.1472, 0], ["Al", "2c", 0.5, 0, 0.5], ["B", "4j", 0, 0.2943, 0.5]], "relaxed_in": "r²SCAN", "before_relaxation": {"source": "a measured one from the Crystallography Open Database", "space_group": "Cmmm", "cell": {"a": 2.923, "b": 11.046, "c": 2.875}, "sites": [["Fe", "4i", 0, 0.148, 0], ["Al", "2c", 0.5, 0, 0.5], ["B", "4j", 0, 0.28, 0.5]]}}, "notes_on_the_results": {"notes": ["DFT reaches this structure both by itself and after a learned potential has taken the relaxation's first steps. No distortion of lower symmetry was looked for, except any that an order of spins or orbitals brings, so the crystal may be unstable against one.", "The relaxed crystal is itself among the listed phases, one from the Materials Project, and the Materials Project or the COD lists a sample in its space group.", "Its electrons could fill whole bands, but these overlap the next by at least 1.72 eV."]}, "run_times": {"relaxation_and_ground_state": ["r²SCAN single point, 20 runs: from 5 s (5 atoms, 1,008 k-points, light settings) to 63 s (5 atoms, 1,944 k-points, spin-polarised) on 4 vCPUs (Intel Xeon), summing to 10 min.", "r²SCAN single point, 10 runs (spin-polarised): from 11 s (10 atoms, 540 k-points, light settings) to 58 s (10 atoms, 594 k-points, light settings) on 16 vCPUs, summing to 4.6 min.", "r²SCAN relaxation, 4 runs (spin-polarised): from 43 s (5 atoms, 880 k-points, 7 steps) to 2.0 min (20 atoms, 240 k-points, 7 steps) on 16 vCPUs, summing to 5.3 min.", "r²SCAN relaxation (5 atoms, 320 k-points, spin-polarised, 6 steps): 80 s on 4 vCPUs (Intel Xeon).", "r²SCAN single point with band energies (5 atoms, 2,304 k-points, bands at 709 k-points, spin-polarised): 18 s on 16 vCPUs (Intel Xeon).", "r²SCAN single point with band energies, 2 runs (5 atoms, 2,304 k-points, spin-polarised): 59 s (bands at 11 k-points) and 61 s (bands at 17 k-points) on 4 vCPUs (Intel Xeon).", "Together these used 3.6 vCPU-hours."]}}